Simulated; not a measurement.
{"formula": "CeIrIn2", "space_group": "Cmcm", "property": "magnetic moments under pressure", "method": {"name": "r²SCAN, from cells of slightly less and more volume with the shape and atoms relaxed, at 0 K", "program": "dft", "known_error": "In our tests of r²SCAN on three strongly magnetic metals, the net moment's fall with pressure was within 12% of the measured one in two of them, but three times too small in YFe₂, and in 29 crystals whose d ln m/d ln V was 1 or more, another meta-GGA found no magnetic order in half, and typically differed by a factor of two in the rest."}, "notes": ["The values leave out spin–orbit coupling.", "The remaining notes are on the crystal's structure and ground state.", "r²SCAN leaves the 4f electron of trivalent Ce at the Fermi level, which can make an insulator a metal. A partly filled 4f shell has several states in r²SCAN, and a calculation can end in one that is up to 0.1 eV per atom above the lowest.", "r²SCAN can give a metal moments that are too large, or that the real one lacks, and can choose the wrong order."], "caution": "Some of these results are doubtful; see the notes after them.", "structure": {"cell": {"a": 4.443, "b": 10.134, "c": 8.119}, "sites": [["Ce", "4c", 0, 0.0653, 0.25], ["Ir", "4c", 0, 0.7866, 0.25], ["In", "8f", 0, 0.3522, 0.0511]], "relaxed_in": "r²SCAN", "starting_structure": "a calculated one from the Materials Project"}, "values": {"log_moment_slope_with_log_volume": null, "hydrostatic_bulk_modulus_GPa": null}, "ground_state": {"method": "r²SCAN", "program": "dft", "energy_above_hull_meV_per_atom": 2, "magnetic_order": "ferromagnetic", "kind_of_order_is_decided_in_this_method": false}, "notes_on_the_results": {"notes": ["Under pressure the cell's shape doesn't follow smoothly, so the numbers that follow may be far off, and don't count as results. With 2% less and more volume (steps of 0.02 in ln V), and the shape and atoms relaxed, in the same magnetic order, the pressure changes by +1.89 and −1.93 GPa, which is a bulk modulus of 95.6 GPa. Each 1% of volume changes a by −0.09%, b by 0.39% and c by 0.71%. The integral of the spin density's size, which is 0.30 μB per atom, changes by −1.32% when squeezed and by −5.63% when stretched. Those make no single slope, as where the spin state changes. The squeezed side alone gives a d ln m/d ln V of 0.66 and the stretched side −2.81, and neither counts as a result.", "Its elastic constants didn't settle whether the structure is mechanically stable, and these results are for it with its symmetry kept.", "The remaining notes are on the crystal's structure and ground state.", "The magnetic order is undecided, since the runs disagree on how the lowest states rank."]}, "run_times": {"this_property": ["r²SCAN relaxation in a fixed cell, 8 runs (8 atoms, 480 k-points, spin-polarised): from 71 s (1 step) to 3.4 min (6 steps) on 16 vCPUs (AMD EPYC), summing to 20 min."]}}